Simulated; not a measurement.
{"formula": "EuTiO3Cl", "space_group": "C2/m", "property": "electric field gradients and quadrupole couplings", "method": {"name": "r²SCAN", "program": "dft", "known_error": "In our tests on 74 crystals, none a known magnet or with a U, 83 quadrupole couplings lay typically 10% from the measured ones, but small ones can be far off, and in four salts with nearly degenerate d orbitals Fe's Mössbauer splittings were mostly 1.6 to 3 times too large."}, "notes": ["The gradients are for atoms at rest. Vzz is the tensor's principal value of largest size. A coupling is the size of eQVzz/h, for the isotope's tabulated quadrupole moment Q (Stone, IAEA, INDC(NDS)-0833, 2021). A site's number counts its element's sites in the structure's order.", "Spin–orbit coupling is left out, which can move the gradients at and beside Eu. In our tests it moved some heavy elements' by next to nothing, and Bi's in Bi₂Se₃ by over half.", "The gradients are those of the magnetic state, whose order, uneven filling of the orbitals or slight distortion can give a site a gradient or an asymmetry that the structure's symmetry forbids. Where it makes a site's atoms differ, the largest is given. An NQR line leaves out the hyperfine field of that order, which would split it.", "The remaining notes are on the crystal's structure and ground state.", "r²SCAN puts Eu's filled 4f levels too high, which narrows the gap of a compound of divalent Eu or closes it, and its volume can be 5% too small. It also binds trivalent Eu too weakly, by about 0.6 eV for each Eu atom beyond its usual error, in our test against measurement.", "Beside the open 4f shell of trivalent Ce, Eu or Yb, the gap in r²SCAN usually opens at the 4f levels, and was 4 to 8 times too narrow in our tests on five oxides.", "r²SCAN can choose the wrong magnetic order, or give one to a crystal that really has none."], "caution": "Some of these results are doubtful; see the notes after them.", "values": {"sites": {"Eu": {"Vzz_1e21_V_per_m2": null}, "Ti": {"Vzz_1e21_V_per_m2": 3.68, "asymmetry": 0.47, "isotope": "49Ti", "quadrupole_coupling_size_MHz": 22.0, "highest_NQR_line_MHz": 4.6}, "O1": {"Vzz_1e21_V_per_m2": 2.18, "asymmetry": 0.17, "isotope": "17O", "quadrupole_coupling_size_MHz": 1.35, "highest_NQR_line_MHz": 0.403}, "O2": {"Vzz_1e21_V_per_m2": 1.17, "asymmetry": 0.61, "isotope": "17O", "quadrupole_coupling_size_MHz": 0.722, "highest_NQR_line_MHz": 0.204}, "O3": {"Vzz_1e21_V_per_m2": -0.84, "asymmetry": 0.28, "isotope": "17O", "quadrupole_coupling_size_MHz": 0.523, "highest_NQR_line_MHz": 0.155}, "Cl": {"Vzz_1e21_V_per_m2": 2.42, "asymmetry": 0.62, "Vzz_axis": "towards a neighbouring O", "isotope": "35Cl", "quadrupole_coupling_size_MHz": 4.78, "highest_NQR_line_MHz": 2.54}}}, "structure": {"cell": {"a": 9.778, "b": 3.904, "c": 10.104, "beta": 106.62}, "sites": [["Eu", "4i", 0.2209, 0, 0.2043], ["Ti", "4i", 0.3803, 0, 0.5658], ["O", "4i", 0.168, 0, 0.4389], ["O", "4i", 0.3521, 0, 0.7411], ["O", "4i", 0.4233, 0, 0.3794], ["Cl", "4i", 0.112, 0, 0.9017]], "relaxed_in": "r²SCAN", "starting_structure": "a calculated one from the Materials Project"}, "ground_state": {"method": "r²SCAN", "program": "dft", "energy_above_hull_meV_per_atom": 0, "magnetic_order": "ferromagnetic", "kind_of_order_is_decided_in_this_method": false}, "notes_on_the_results": {"notes": ["In 10²¹ V/m², Vzz comes out as −14.4 (asymmetry 0.88) at Eu. That isn't given as a value, since the f shell isn't half full, and this calculation can't be relied on for which of its orbitals are filled.", "By Löwdin's projections, Cl's p orbital along the axis of Vzz holds 1.78 electrons, and the two across it 1.82 each on average. These counts move charge from anions to cations, so they compare only between sites with like neighbours, and to about 0.03 electron. In our tests an imbalance of under 0.2 electron followed the gradient poorly.", "Where the asymmetry is near 1, Vzz's sign and axis say little.", "The remaining notes are on the crystal's structure and ground state.", "Its Eu has a moment of about 6 μB, which marks it as trivalent, or nearly so. The real trivalent ion has no moment in its ground state, since its orbital moment, which is left out here, cancels its spin. r²SCAN also puts its one empty majority-spin 4f level at or just above the Fermi level, which closes any real gap or makes it far too narrow.", "The magnetic order is undecided, since the lowest states are too close to rank with confidence.", "The gap depends on the order: in r²SCAN and on the same k-points, another state, with opposed spins and no net moment, has a gap that is 0.06 eV wider."]}, "run_times": {"this_property": ["r²SCAN single point with electric field gradients (12 atoms, 320 k-points, spin-polarised): 48 s on 16 vCPUs (AMD EPYC).", "r²SCAN single point (12 atoms, 320 k-points, spin-polarised): 56 s on 16 vCPUs (AMD EPYC).", "Together these used 28 vCPU-minutes."]}}